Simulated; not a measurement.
{"formula": "Ba3MoO6", "space_group": "C2/m", "property": "band gap under pressure", "method": {"name": "r²SCAN, from cells of slightly less and more volume with the shape and atoms relaxed, at 0 K", "program": "dft", "known_error": "In our tests of r²SCAN on nine mostly stiff crystals without moments, the gap's dE/d ln V was on average 1.0 eV from the measured one and its dE/dP 7 meV per GPa, though a soft crystal's error per GPa can be many times that."}, "notes": ["The remaining notes are on the crystal's structure and ground state.", "The gap in r²SCAN is typically 20 to 30% too narrow, by our tests."], "caution": "Some of these results are doubtful; see the notes after them.", "structure": {"cell": {"a": 10.503, "b": 6.091, "c": 6.315, "beta": 123.38}, "sites": [["Ba", "2a", 0, 0, 0], ["Ba", "4i", 0.243, 0, 0.7272], ["Mo", "2d", 0, 0.5, 0.5], ["O", "4i", 0.2956, 0, 0.1996], ["O", "8j", 0.0588, 0.2769, 0.3523]], "relaxed_in": "r²SCAN", "starting_structure": "a calculated one from the Alexandria database"}, "values": {"gap_slope_with_pressure_meV_per_GPa": 8.6, "gap_slope_with_log_volume_eV": -0.84, "least_direct_gap_slope_with_log_volume_eV": -1.6, "hydrostatic_bulk_modulus_GPa": 97.7}, "ground_state": {"method": "r²SCAN", "program": "dft", "energy_above_hull_meV_per_atom": 26, "band_gap_eV": 2.36, "magnetic_order": "none"}, "notes_on_the_results": {"notes": ["With 2% less and more volume (steps of 0.02 in ln V), and the shape and atoms relaxed, the pressure changes by +2.05 and −1.86 GPa, which is a bulk modulus of 97.7 GPa. Each 1% of volume changes a by 0.32%, b by 0.41% and c by 0.21%, and the angles too.", "The r²SCAN gap changes by +17 meV when squeezed and by −17 meV when stretched, so dE/d ln V is −0.84 eV and dE/dP is 8.6 meV per GPa.", "The least direct gap changes by +33 meV when squeezed and by −31 meV when stretched, so its dE/d ln V is −1.60 eV and its dE/dP is 16.4 meV per GPa.", "A slope of under 1 eV in the volume is within the method's error, so even its sign is unsure."]}, "run_times": {"this_property": ["r²SCAN relaxation in a fixed cell, 9 runs (10 atoms, 6×6×6 k-mesh): from 5 s (1 step) to 23 s (6 steps) on 16 vCPUs (AMD EPYC), summing to 2.4 min.", "r²SCAN single point with band energies, 3 runs (10 atoms, bands at 73 k-points): from 9 s to 10 s (both of those: 60 k-points) on 4 vCPUs (AMD EPYC), summing to 28 s.", "Together these used 41 vCPU-minutes."]}}